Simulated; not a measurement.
{"formula": "ScFe2BP", "space_group": "I4mm", "property": "magnetic ground state among collinear orders", "method": {"name": "r²SCAN", "program": "dft", "known_error": "On metals of V to Ni other than oxides and halides in our tests, it told rightly whether a magnet has a net moment or is an antiferromagnet in 82 of 96, made strong magnets' net moments 14% too large on average, and gave moments to 13 of 22 that have no magnetic order. Its competing phases and elements may have used any of our builds. Put on one zero, their energies agreed within 0.13 meV per atom in nine of ten, but about one magnetic run in fifty ended in another state."}, "notes": ["The moments are spins alone, and a site's is that within a sphere whose radius is about 0.4 of its atom's shortest bond.", "The polarisation is averaged over about 0.1 eV.", "Moments that are too large can reverse the polarisation's sign, as they do in iron.", "r²SCAN puts the magnetic metals Cr, Fe and Co too low in energy beside many of their compounds, so one that has been made can seem unstable, most of all where that element is among its competing phases.", "In our tests r²SCAN made most magnetic metals' net moments too large, a few by over half. A weak moment can be several times too large, and even a large one may not be real."], "caution": "Some of these results are doubtful; see the notes after them.", "structure": {"cell": {"a": 3.539, "c": 9.597}, "sites": [["Sc", "2a", 0, 0, 0], ["Fe", "4b", 0, 0.5, 0.2385], ["B", "2a", 0, 0, 0.6025], ["P", "2a", 0, 0, 0.3973]], "relaxed_in": "r²SCAN", "starting_structure": "a calculated one from the Open Quantum Materials Database"}, "values": {"magnetic_order": "ferromagnetic", "kind_of_order_is_decided_in_this_method": true, "net_moment_μB_per_formula_unit": 4.75, "magnetisation_T": 0.92, "site_moments_μB": {"Fe": 2.42, "B": -0.1}, "spin_polarisation_at_fermi_level_percent": 23, "list_of_orders": [{"order": "parallel spins", "energy_meV_per_magnetic_atom": 0}, {"order": "spins opposed in none of the Fe–Fe pairs at 2.50 Å, none of the other Fe–Fe pairs at 3.54 Å and half of the Fe–Fe pairs at 4.80 Å", "energy_meV_per_magnetic_atom": 31}, {"order": "spins opposed in none of the Fe–Fe pairs at 2.50 Å, none of the other Fe–Fe pairs at 3.54 Å and all of the Fe–Fe pairs at 4.80 Å", "energy_meV_per_magnetic_atom": 65}, {"order": "spins opposed in all of the Fe–Fe pairs at 2.50 Å, none of the other Fe–Fe pairs at 3.54 Å and none of the Fe–Fe pairs at 4.80 Å", "energy_meV_per_magnetic_atom": 322}]}, "ground_state": {"method": "r²SCAN", "program": "dft", "energy_above_hull_meV_per_atom": 143}, "notes_on_the_results": {"notes": ["By their coarse meshes of k-points, the list's energies can be several meV off.", "This is the lowest state found from 15 collinear starts. The list's distances and energies, per Fe, are from rougher runs with fewer k-points, on the structure relaxed from parallel spins. An order that turns over less often, as with two layers up and two down, or unevenly, as with one spin in four, lies closer to parallel spins, at +31 meV per Fe in the rougher runs, but isn't counted as the best other state. The list leaves out further states, from +188 up."]}}